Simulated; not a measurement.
{"formula": "HgTe", "space_group": "P3_221", "property": "point defect", "of": {"defect": "In on Hg's site"}, "method": {"name": "DD-RSH-CAM supercell at one k-point, with the atoms held where r²SCAN+rVV10 left them after a search in PBEsol, and corrected for its size", "program": "VASP 6.6.1, with our DFT code for the band gap and the permittivities, and pydefect 0.10.1 for the correction", "known_error": "Seventeen donors' levels were 0.19 eV from measured ones on average, but the six deeper than 0.1 eV were 0.4 off and the worst 1.7."}, "notes": ["Charges from +1 to −1 were calculated, in a supercell of 54 atoms whose images lie 13.0 Å apart. There, at one mean-value k-point, away from Γ, VASP relaxed nine defect structures with PBEsol, and then, with r²SCAN+rVV10, the best at each charge that the defect held. A relaxation stops, often at its first step in the second functional, once it is predicted to gain under 4 meV more in the first or 8 meV in the second, and that gain is counted. One that runs out of steps may have up to 50 meV left. The size correction (after Kumagai and Oba) uses a static permittivity of 28 to 42 by axis.", "Only the nearest neighbours are listed, so longer bonds may be left out.", "A shallow level's depth isn't the hybrid's own, since the model takes its mass and permittivity from the study in r²SCAN.", "The remaining notes are on the crystal's structure and ground state.", "Without spin–orbit coupling, a narrow gap in r²SCAN+rVV10 of a compound of Sb, Te, Hg or Tl can be too wide as well as too narrow."], "values": {"host_band_gap_eV": 0.94, "stable_charges": [1, 0], "transition_levels": [{"charges": "+1/0", "above_valence_band_eV": 0.94, "below_conduction_band_eV": 0.0, "kind": "shallow donor"}]}, "structure": {"cell": {"a": 4.558, "c": 10.284}, "sites": [["Hg", "3a", 0.3374, 0, "2/3"], ["Te", "3b", 0.4695, 0, "1/6"]], "relaxed_in": "r²SCAN+rVV10", "starting_structure": "a calculated one from the Materials Project"}, "ground_state": {"method": "r²SCAN+rVV10", "program": "our DFT code", "energy_above_hull_meV_per_atom": 9, "magnetic_order": "none"}, "notes_on_the_results": {"notes": ["VASP then ran DD-RSH-CAM on three of the defect's structures and on the perfect cell, with the atoms held. Those are the states that were stable in r²SCAN or might become so, and the hybrid hasn't tested any other charge. The valence-band top is the perfect cell's highest level, moved by r²SCAN's step from its k-point to the true top, and the gap of 0.9 eV is DD-RSH-CAM's by our DFT code. These values leave out spin–orbit coupling, which narrows the ground state's gap by 0.04 eV. DD-RSH-CAM's share of exact exchange falls from 100% at short range to 7% at long range, which is the inverse of the crystal's electronic permittivity, and is half way between at 0.4 Å.", "As the Fermi level rises through the gap, the defect's charge goes from +1 to 0. (+1/0) is shallow: no deeper state of its electron was found, and a hydrogen-like model with a calculated band mass of 0.34 free-electron masses binds it by under 0.01 eV. No negative state was found to be stable in the gap (though the crossing (+1/−1) lies only 0.01 eV inside the conduction band).", "Counting from the valence-band top, the study from r²SCAN+rVV10's energies, in HSE06's gap of 1.0 eV, has (+1/−1) at 0.92 eV. That puts (+1/−1) 0.03 eV below HSE06's conduction-band bottom.", "At a charge of +1, it has 4 Te at 2.81 to 2.91 Å, where Hg had 4 Te at 2.73 to 3.19 Å, and lies 0.4 Å off the site.", "The remaining notes are on the crystal's structure and ground state.", "The crystal lies 9 meV per atom above another structure of this formula, a measured one (COD 1537778) in space group F-43m."]}, "run_times": {"this_property": ["Our DFT code, r²SCAN DFPT permittivity and Born charges with their ground state (6 atoms, 144 k-points, 576-point k-mesh for the density and further k-points of its own for the field's response): 2.8 min on 4 vCPUs (Intel Xeon Gold 6455B).", "Our DFT code, RPA@r²SCAN dielectric matrix at one q-point with its ground state (6 atoms, 4 k-points, 772 empty bands, 150 eV screening cutoff): 10 s on 16 vCPUs (AMD EPYC).", "Our DFT code, DD-RSH-CAM single point (6 atoms, 108 k-points): 52 s on 16 vCPUs (AMD EPYC).", "Our DFT code, DD-RSH-CAM's screened stand-in single point with band energies (6 atoms, 108 k-points, bands at 4 k-points): 86 s on 16 vCPUs (AMD EPYC).", "Our DFT code, r²SCAN single point, 2 runs (6 atoms): 9 s (75 k-points) and 18 s (243 k-points) on 4 vCPUs (Intel Xeon Platinum 8488C).", "Our DFT code, r²SCAN single point with band energies, 3 runs (6 atoms, 144 k-points): from 12 s (bands at 18 k-points) to 29 s (bands at 113 k-points) on 4 vCPUs, summing to 59 s.", "Our DFT code, HSE06 single point with band energies (6 atoms, 108 k-points, bands at 4 k-points): 56 s on 16 vCPUs (AMD EPYC).", "Our DFT code, r²SCAN DFPT Γ-point phonons, permittivity and Born charges with their ground state (6 atoms, 144 k-points, 576-point k-mesh for the density and further k-points of its own for the field's response): 76 s on 16 vCPUs (AMD EPYC).", "pydefect, finite-size charge corrections, 10 runs: 2 to 3 s each on 4 vCPUs (AMD EPYC), summing to 23 s.", "Its runs, timed or not, include those on the perfect crystal, and the semilocal search for the defect's structures."]}}